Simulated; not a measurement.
{"formula": "Tl2NdPmSe4", "space_group": "P2/m", "property": "relaxed structure and formation energy", "method": {"name": "r²SCAN+rVV10", "program": "our DFT code"}, "notes": ["A learned potential took the relaxation's first steps, and DFT finished it. No distortion of lower symmetry was looked for, except any that an order of spins or orbitals brings, so the crystal may be unstable against one.", "The values with spin–orbit coupling rest on a further run, with no atom moved. All the others leave it out. In our tests on six compounds, our DFT code and VASP differed by 0.01 eV per atom on average in the coupling's effect on the formation energy.", "The hull is built from a list of measured and predicted phases of these elements, in the same method. Most of those were relaxed by a learned potential and then loosely by DFT, which in a few left the potential's cell as it was.", "The density takes Pm's mass number as 145.", "A label such as Tl1 counts that element's sites, in the structure's order.", "Our list of phases has no other structure of this formula, so none was compared.", "Nd and Pm are calculated as trivalent, with their 4f electrons held in the core, so those moments and levels are left out. Their PAW files are pslibrary's, regenerated with an added f projector that was set by agreement with VASP.", "Holding 4f in the core leaves false steps in formation energy from one lanthanide to the next. The energy above the hull mostly cancels these steps. A frozen 4f shell overstates the lanthanides' contraction. In our r²SCAN tests against measured cells, insulators' volumes were typically 2% too large with Pr or Nd and 1 to 2% too small with Dy to Tm, against 0.5% too large with Y, La or Lu.", "Promethium has no stable isotope, so this crystal is radioactive.", "The gap in r²SCAN+rVV10 is typically 20 to 30% too narrow, by our tests.", "Its values with spin–orbit coupling are our DFT code's without it, plus the changes that VASP finds in r²SCAN, since our DFT code can't add it with our PAW files that hold 4f electrons in the core."], "structure": {"cell": {"a": 7.381, "b": 4.261, "c": 8.054, "beta": 107.78}, "sites": [["Tl", "1a", 0, 0, 0], ["Tl", "1e", 0.5, 0.5, 0], ["Nd", "1f", 0, 0.5, 0.5], ["Pm", "1g", 0.5, 0, 0.5], ["Se", "2m", 0.2393, 0, 0.7132], ["Se", "2n", 0.2641, 0.5, 0.2876]], "relaxed_in": "r²SCAN+rVV10", "before_relaxation": {"source": "a calculated one from the Alexandria database", "space_group": "P2/m", "cell": {"a": 7.467, "b": 4.312, "c": 8.143, "beta": 107.79}, "sites": [["Tl", "1a", 0, 0, 0], ["Tl", "1e", 0.5, 0.5, 0], ["Nd", "1f", 0, 0.5, 0.5], ["Pm", "1g", 0.5, 0, 0.5], ["Se", "2m", 0.2384, 0, 0.7106], ["Se", "2n", 0.265, 0.5, 0.2901]]}}, "values": {"formation_energy_eV_per_atom": -1.589, "energy_above_hull_meV_per_atom": 0, "band_gap_eV": 1.32, "gap_is_direct": false, "least_direct_gap_eV": 1.42, "density_g_per_cm3": 6.98, "volume_Å3_per_atom": 30.16, "magnetic_order_without_4f_moments": "none", "formation_energy_with_spin_orbit_eV_per_atom": -1.555, "band_gap_with_spin_orbit_eV": 1.28, "least_direct_gap_with_spin_orbit_eV": 1.38, "dimensions_of_bonding": 3, "is_polar": false, "nearest_neighbours_Å": {"Pm–Se": 2.94, "Nd–Se": 2.96, "Tl–Se": 3.3}, "neighbours": {"Tl1": "6 Se at 3.31 Å [TlSe₆ octahedron, angles 80 to 100°]", "Tl2": "6 Se at 3.30 Å [TlSe₆ octahedron, angles 80 to 100°]", "Nd": "6 Se at 2.96 Å [NdSe₆ octahedron]", "Pm": "6 Se (2 at 2.94 and 4 at 2.95 Å) [PmSe₆ octahedron]", "Se1": "1 Pm at 2.94 Å, 2 Nd at 2.96 Å and 3 Tl (2 at 3.30 and 1 at 3.31 Å)", "Se2": "2 Pm at 2.95 Å, 1 Nd at 2.96 Å and 3 Tl (1 at 3.30 and 2 at 3.31 Å)"}, "lowest_mixture_of_other_formulas": [{"formula": "TlNdSe2", "space_group": "R-3m", "share_of_atoms": 0.5, "formation_energy_eV_per_atom": -1.585, "structure_is_from": "the Materials Project"}, {"formula": "TlPmSe2", "space_group": "R-3m", "share_of_atoms": 0.5, "formation_energy_eV_per_atom": -1.593, "structure_is_by_analogy": true}], "energy_above_that_mixture_meV_per_atom": 0}, "notes_on_the_results": {"notes": ["Through its 6 Se, Tl1 shares edges with 6 Tl, 4 Nd and 2 Pm, and corners with 6 Pm. Through its 6 Se, Tl2 shares edges with 6 Tl, 2 Nd and 4 Pm, and corners with 6 Nd. Through its 6 Se, Nd shares edges with 6 Tl, 2 Nd and 4 Pm, and corners with 6 Tl. Through its 6 Se, Pm shares edges with 6 Tl, 4 Nd and 2 Pm, and corners with 6 Tl.", "The formation energy is relative to hcp Tl, double hcp Nd, double hcp Pm and trigonal Se.", "No moments survive from a start with parallel spins.", "The band gap is indirect, from the zone-boundary point k = (0, 0, 0.5) to the zone-boundary point k = (0.5, 0.5, −0.5). The least direct gap lies at the zone-boundary point k = (0, 0, 0.5). Here k is in the reciprocal axes of the conventional cell.", "In VASP's r²SCAN, the gap with spin–orbit coupling is 1.34 eV, against 1.38 eV without it."], "on_the_method": {"known_error": "On compounds with a large volume per atom in our tests, it missed measured formation enthalpies by 0.06 eV per atom and volumes by 1.7% on average. Its competing phases and elements may have used any of our builds. Put on one zero, their energies agreed within 0.13 meV per atom in nine of ten, but about one magnetic run in fifty ended in another state."}}, "run_times": {"relaxation_and_ground_state": ["The learned potential PET-OMat, first guess at the structure, which DFT may not use (8 atoms): 11 s on 4 vCPUs (AMD EPYC).", "Our DFT code, r²SCAN+rVV10 single point (8 atoms, 36 k-points, spin-polarised): 15 s on 4 vCPUs (Intel Xeon).", "Our DFT code, r²SCAN+rVV10 relaxation (8 atoms, 36 k-points, 6 steps): 20 s on 4 vCPUs (Intel Xeon).", "Our DFT code, r²SCAN+rVV10 relaxation (8 atoms, 168 k-points, 5 steps): 8 s on 16 vCPUs (AMD EPYC).", "Our DFT code, r²SCAN+rVV10 single point with band energies (8 atoms, 36 k-points, bands at 101 k-points): 10 s on 16 vCPUs (Intel Xeon).", "Our DFT code, r²SCAN+rVV10 single point with band energies (8 atoms, 36 k-points, bands at 56 k-points): 15 s on 4 vCPUs (Intel Xeon)."]}}